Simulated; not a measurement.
{"material": "amorphous HfAl₂O₅", "defect": "S in place of Al", "method": "These results are calculated by density functional theory, in the hybrid HSE06 unless a key names another functional. The film is modelled by 6 periodic cells, with no surface, which were chosen from 8 for a low energy and a wide gap. First the learned potential PET-MAD-S 1.6 quenched them from the melt at about 70 K/ps, with springs to keep hot anions from pairing. r²SCAN then aged each by keeping whichever of over 100 local disturbances lowered it, and r²SCAN+rVV10 relaxed it to zero stress. Plain r²SCAN then relaxed its atoms once more. Each site is a random Al atom of a cell. The film only relaxes about the defect, and isn't melted or annealed with it, so an impurity that was there during growth may be bonded otherwise. Our plane-wave PAW DFT code relaxed each charge at fixed volume and spin, first in r²SCAN (500 eV) from distorted starts and from the neighbouring charges' structures, and then in HSE06 (450 eV) from the best of those, at the k-point (¼, ¼, ¼), with Γ too for the band edges. Spin–orbit coupling and zero-point motion are left out. Charged cells have Kumagai and Oba's correction, and vertical levels that of Gake et al., both in our own code, with the film's dielectric constants from perturbation theory in r²SCAN, at Γ in one to three of its cells.", "known_error": "In our tests, mostly on vacancies, H and main-group guests in oxides and nitrides, a site's thermodynamic level in HSE06 moved by 0.05 eV in VASP at the same structures (root mean square), by 0.2 in a cell four times as large, and by 0.2 with 60% more starts, which moved a mean of six sites by 0.1. Most hardly moved, and a few by 1 eV or more. Those starts moved HSE06's vertical levels by 0.4 eV, and formation energies in both HSE06 and r²SCAN by 0.2, apart from two sites in Si₃N₄. Where we compared them, HSE06's gaps of such cells lay from about 1.5 eV under measured ones (SiO₂ and AlN) to about 1 over (Nb₂O₅), so whether a level near an edge is in a real film's gap isn't settled.", "check_against_measurements": "In HSE06, eleven vertical levels in amorphous oxides were 0.9 eV from measured absorption, photoemission and detrapping energies (root mean square), which misses our bar of 0.6, though an absorption also has the attraction that these leave out. The error in a change was 1.2 eV, against 2.1 for predicting none. HSE06's thermodynamic levels in two silicate glasses failed against redox potentials in melts: under 80% of pairs were in order, and changes were worse than predicting none. A melt compensates each charge and these cells don't, and the errors follow the defect's charge, by about 1 eV for each unit.", "definitions": "A level is the Fermi level at which two relaxed charges are equal in energy, whatever barrier lies between them. A vertical level keeps the atoms of its first charge, and has no attraction between electron and hole. Each method's edges are its own highest filled and lowest empty levels of the same cell with nothing added. They can be tail states, and they and the film's own traps can lie on the miscoordinated atoms that a fast quench leaves. U is the level at which a charge gains an electron less that at which it loses one. It is given only at sites where every carrier is on or beside the defect, and the spin on the S changes in both steps with no bond between anions made or broken, so its mean needn't be the difference of the mean levels. A carrier counts as spread if under about half of it lies in a sphere of 15 atoms' volume. So small a cell can't hold a shallow, hydrogen-like state. A state with no unpaired electron is spin-restricted. Each method has its own state of each charge, which is the lowest that it found, except that one with a spread carrier has to be 0.7 eV lower to count, and one with a carrier trapped elsewhere 0.5 eV. Charges that weren't tried can be lower, as the film itself can trap further carriers. A bond is any contact within 0.45 Å of the covalent radii's sum that no third atom bridges at over 80°. Formation energies have the Fermi level at the method's own valence edge, and exchange atoms with orthorhombic S₈ and fcc Al. They leave out what the glass itself gained, where undoing the defect shows a gain. If the S held all the change, its formal valence would be the charge plus 3. An atom's spin or share is that in its Voronoi cell.", "charges_tried": ["+3", "+2", "+1", "0"], "site": "4 of 6", "place_angstrom": [1.89, 6.0, 2.63], "bonds_of_the_Al_that_was_there_in_r2scan": "O at 1.79, O at 1.84, O at 1.86, O at 1.88, O at 1.93 Å", "the_host_cells_atoms_by_number_of_bonds_in_r2scan": {"Al": {"4": 11, "5": 14, "6": 3}, "Hf": {"5": 1, "6": 5, "7": 7, "8": 1}, "O": {"3": 56, "4": 14}}, "structure_before_relaxing_made_from_the_r2scan_host": {"lattice_angstrom": [[10.934, -0.14, -0.253], [-0.141, 10.723, 0.307], [-0.256, 0.307, 10.741]], "positions_angstrom": {"Al1": [0.9, 2.64, 5.91], "Al2": [6.84, 1.38, 4.79], "Al3": [3.0, 7.56, 7.32], "Al4": [10.13, 5.94, 3.9], "Al5": [8.46, 6.09, 8.1], "Al6": [3.9, 10.09, 0.85], "Al7": [7.35, 5.9, 5.12], "Al8": [3.39, 3.3, 1.44], "Al9": [8.33, 7.01, 1.86], "Al10": [2.04, 9.38, 3.43], "Al11": [5.08, 3.22, 9.23], "Al12": [4.95, 5.26, 10.71], "Al13": [5.94, 6.22, 2.27], "Al14": [8.97, 0.22, 1.01], "Al15": [9.82, 8.04, 5.86], "Al16": [10.55, 1.04, 7.69], "Al17": [1.89, 9.73, 9.58], "Al18": [10.2, 8.96, 8.16], "Al19": [4.28, 7.53, 0.59], "Al20": [4.8, 0.83, 2.6], "Al21": [3.01, 4.69, 5.43], "Al22": [5.06, 3.91, 3.64], "Al23": [5.84, 6.25, 7.98], "Al24": [6.7, 0.94, -0.03], "Al25": [0.56, 5.75, 6.93], "Al26": [4.24, 2.04, 6.36], "Al27": [8.37, 3.32, 3.87], "Hf28": [4.0, 7.22, 4.4], "Hf29": [5.2, 9.39, 6.72], "Hf30": [0.33, 3.38, 2.32], "Hf31": [2.12, 2.41, 9.11], "Hf32": [7.44, 0.82, 7.65], "Hf33": [1.56, 6.05, 10.22], "Hf34": [10.25, 0.5, 3.95], "Hf35": [8.27, 3.82, 0.59], "Hf36": [10.69, 8.16, 0.79], "Hf37": [6.69, 8.68, 10.14], "Hf38": [0.94, 0.61, 0.81], "Hf39": [10.09, 3.58, 8.93], "Hf40": [7.44, 9.19, 4.22], "Hf41": [1.86, 10.45, 6.56], "O42": [3.47, 10.21, 2.67], "O43": [1.66, 6.58, 8.1], "O44": [9.22, 10.41, 8.23], "O45": [0.13, 1.85, 9.86], "O46": [1.21, 11.11, 8.51], "O47": [4.93, 4.64, 1.82], "O48": [6.63, 3.05, 3.89], "O49": [6.11, 0.31, 3.58], "O50": [8.25, 7.4, 5.01], "O51": [1.39, 4.44, 6.02], "O52": [7.1, 5.65, 6.84], "O53": [1.16, 10.37, 4.58], "O54": [1.91, 2.19, 1.54], "O55": [6.97, 10.4, 6.09], "O56": [7.01, 7.81, 2.64], "O57": [2.44, 1.8, 5.98], "O58": [3.19, 5.27, 3.77], "O59": [5.22, 0.73, 0.87], "O60": [6.11, 3.84, 10.69], "O61": [9.22, 3.45, 2.39], "O62": [10.06, 10.07, 0.39], "O63": [6.19, 1.78, 9.06], "O64": [8.75, 7.68, 0.3], "O65": [9.27, 7.61, 7.56], "O66": [0.29, 8.8, 9.83], "O67": [1.02, 6.71, 1.07], "O68": [3.43, 6.35, 10.47], "O69": [-0.01, 1.0, 6.14], "O70": [8.74, 4.92, 4.53], "O71": [2.76, 9.15, 8.17], "O72": [6.19, 1.91, 6.39], "O73": [0.29, 9.06, 6.97], "O74": [4.41, 7.23, 2.35], "O75": [7.53, 10.19, 0.2], "O76": [0.53, 2.8, 7.7], "O77": [6.3, 9.81, 8.47], "O78": [2.5, 0.6, 10.35], "O79": [4.18, 0.24, 6.24], "O80": [8.42, 4.79, 9.39], "O81": [3.49, 6.19, 6.14], "O82": [5.21, 9.02, 0.2], "O83": [3.61, 3.36, 10.44], "O84": [7.11, 7.07, 8.9], "O85": [5.04, 4.98, 8.83], "O86": [10.49, 1.15, 1.88], "O87": [10.36, 3.62, 0.23], "O88": [-0.1, 6.77, 5.61], "O89": [3.15, 8.67, 5.77], "O90": [0.32, 2.59, 4.22], "O91": [8.98, 2.14, 7.96], "O92": [8.61, 1.71, 4.59], "O93": [10.08, 5.15, 7.61], "O94": [7.62, 5.42, 1.79], "O95": [0.99, 9.52, 2.05], "O96": [8.11, 1.76, 0.65], "O97": [5.64, 8.34, 5.02], "O98": [4.2, 2.47, 2.83], "O99": [4.32, 3.54, 5.32], "O100": [2.15, 4.62, 1.44], "O101": [9.31, 9.54, 5.07], "O102": [4.77, 7.62, 7.74], "O103": [9.88, 7.18, 2.62], "O104": [5.92, 6.62, 0.36], "O105": [5.86, 5.68, 4.08], "O106": [2.15, 7.62, 3.52], "O107": [1.23, 4.25, 9.55], "O108": [3.85, 2.57, 8.04], "O109": [8.52, 10.3, 2.91], "O110": [0.46, 5.19, 3.32], "O111": [2.63, 8.92, 11.02], "S112": [1.89, 6.0, 2.63]}}, "gap_in_hse06_ev": 5.54, "gap_in_r2scan_ev": 4.41, "levels": [{"charges": "+3/+2", "above_valence_edge_in_hse06_ev": 2.89, "below_conduction_edge_in_hse06_ev": 2.65, "above_valence_edge_in_r2scan_ev": 1.79, "notes_on_hse06": ["Here the spin changes on the atoms beside the S, and hardly on the S itself."]}, {"charges": "+2/+1", "above_valence_edge_in_hse06_ev": 0.73, "below_conduction_edge_in_hse06_ev": 4.8, "above_valence_edge_in_r2scan_ev": 0.03, "notes_on_hse06": ["Here the spin changes on the atoms beside the S, and hardly on the S itself."]}, {"charges": "+1/0", "above_valence_edge_in_hse06_ev": 3.9, "below_conduction_edge_in_hse06_ev": 1.63, "above_valence_edge_in_r2scan_ev": 2.92}, {"charges": "+3/+1", "above_valence_edge_in_hse06_ev": 1.81, "below_conduction_edge_in_hse06_ev": 3.72, "above_valence_edge_in_r2scan_ev": 0.91}], "vertical_levels": [{"from_charge": "+2", "to_charge": "+1", "above_valence_edge_in_hse06_ev": 2.47, "below_conduction_edge_in_hse06_ev": 3.07}, {"from_charge": "0", "to_charge": "+1", "above_valence_edge_in_hse06_ev": 1.1, "below_conduction_edge_in_hse06_ev": 4.43}], "states_in_hse06": [{"charge": "+3", "unpaired_electrons": 0, "lowest_of_the_charges_tried_at_fermi_levels": "below 1.81 eV", "formation_energy_in_r2scan_ev": 3.48, "correction_included_in_hse06_ev": 1.2, "bonds_of_the_added_S": "O at 1.42, O at 1.48, O at 1.49, O at 1.49 Å", "unpaired_electrons_tried_in_either_method": [0], "starts": {"HSE06": 1, "r²SCAN": 10}, "largest_force_ev_per_angstrom": 0.022, "relaxed_positions_of_atoms_that_moved_over_0.15_angstrom": {"Al3": [3.11, 7.42, 7.45], "Al4": [9.81, 6.13, 4.04], "Al8": [3.47, 3.1, 1.46], "Al10": [2.13, 9.61, 3.46], "Al12": [4.75, 5.19, 10.71], "Al17": [1.94, 9.75, 9.42], "Al20": [4.92, 0.74, 2.53], "Al21": [3.03, 4.74, 5.58], "Al22": [5.15, 3.76, 3.62], "Hf28": [4.22, 7.33, 4.36], "Hf29": [5.29, 9.49, 6.87], "Hf30": [0.18, 3.17, 2.28], "Hf33": [1.4, 6.11, 9.95], "Hf41": [1.78, 10.54, 6.46], "O46": [1.35, 11.18, 8.41], "O47": [4.77, 4.55, 1.94], "O50": [8.39, 7.25, 4.87], "O53": [1.08, 10.57, 4.49], "O58": [2.77, 5.51, 3.88], "O66": [0.34, 9.01, 9.8], "O67": [0.14, 6.37, 0.22], "O68": [3.22, 6.26, 10.65], "O71": [2.78, 9.11, 7.89], "O79": [4.11, 0.16, 6.1], "O81": [3.55, 6.33, 6.08], "O82": [5.24, 8.95, 0.33], "O87": [10.25, 3.38, 0.23], "O89": [2.84, 8.65, 4.75], "O95": [1.11, 9.41, 2.05], "O97": [5.7, 8.32, 5.21], "O98": [4.24, 2.32, 2.86], "O100": [1.94, 4.6, 1.84], "O104": [5.79, 6.51, 0.39], "O106": [1.66, 6.99, 2.39], "O111": [2.67, 8.89, 10.82], "S112": [1.68, 5.65, 2.87]}}, {"charge": "+2", "unpaired_electrons": 1, "carriers": "on or beside the defect", "formation_energy_in_r2scan_ev": 5.27, "correction_included_in_hse06_ev": 0.55, "bonds_of_the_added_S": "O at 1.54, O at 1.54, O at 1.55 Å", "atoms_with_most_spin": [{"atom": "O106", "spin": 0.63, "from_the_added_atom_angstrom": 2.6, "bonds": "Al at 1.75, Hf at 2.05 Å"}, {"atom": "O89", "spin": 0.3, "from_the_added_atom_angstrom": 4.4, "bonds": "Al at 1.86, Hf at 2.18, Hf at 2.38, Hf at 2.45 Å"}], "unpaired_electrons_tried_in_either_method": [1], "starts": {"HSE06": 1, "r²SCAN": 17}, "largest_force_ev_per_angstrom": 0.038, "relaxed_positions_of_atoms_that_moved_over_0.15_angstrom": {"Al4": [9.92, 6.06, 3.95], "Al8": [3.42, 3.15, 1.47], "Al10": [2.03, 9.53, 3.4], "Al12": [4.79, 5.19, 10.71], "Al22": [5.16, 3.76, 3.61], "Hf28": [4.17, 7.27, 4.43], "Hf30": [0.22, 3.19, 2.28], "Hf33": [1.46, 6.19, 9.88], "O43": [1.69, 6.62, 7.89], "O47": [4.82, 4.55, 1.91], "O50": [8.4, 7.26, 4.83], "O54": [1.9, 2.15, 1.4], "O58": [2.89, 5.35, 3.84], "O67": [0.39, 6.38, 0.44], "O68": [3.24, 6.23, 10.65], "O87": [10.26, 3.38, 0.22], "O97": [5.75, 8.3, 5.13], "O100": [2.02, 4.47, 1.85], "O104": [5.8, 6.53, 0.39], "O106": [2.27, 7.89, 3.99], "S112": [1.82, 5.68, 2.78]}}, {"charge": "+1", "unpaired_electrons": 0, "carriers": "on or beside the defect", "lowest_of_the_charges_tried_at_fermi_levels": "above 1.81 eV and below 3.90 eV", "formation_energy_in_r2scan_ev": 5.3, "correction_included_in_hse06_ev": 0.16, "bonds_of_the_added_S": "O at 1.55, O at 1.56, O at 1.57 Å", "unpaired_electrons_tried_in_either_method": [0, 2], "starts": {"HSE06": 1, "r²SCAN": 19}, "largest_force_ev_per_angstrom": 0.027, "relaxed_positions_of_atoms_that_moved_over_0.15_angstrom": {"Al4": [9.97, 6.05, 3.93], "Al8": [3.42, 3.15, 1.47], "Al19": [4.17, 7.45, 0.65], "Al22": [5.18, 3.79, 3.61], "Hf30": [0.24, 3.2, 2.28], "Hf33": [1.46, 6.17, 9.88], "Hf36": [10.64, 8.07, 0.68], "Hf38": [0.86, 0.51, 0.73], "O43": [1.7, 6.61, 7.9], "O47": [4.83, 4.55, 1.9], "O50": [8.39, 7.28, 4.86], "O54": [1.89, 2.13, 1.39], "O58": [2.92, 5.38, 3.81], "O66": [0.25, 8.99, 9.78], "O67": [0.35, 6.39, 0.38], "O68": [3.24, 6.23, 10.67], "O87": [10.26, 3.35, 0.21], "O89": [3.31, 8.77, 5.88], "O100": [2.04, 4.41, 1.87], "O106": [2.18, 7.82, 3.84], "S112": [1.86, 5.71, 2.73]}}, {"charge": "0", "unpaired_electrons": 1, "carriers": "on or beside the defect", "lowest_of_the_charges_tried_at_fermi_levels": "above 3.90 eV", "formation_energy_in_r2scan_ev": 8.22, "bonds_of_the_added_S": "O at 1.58, O at 1.58 Å", "atoms_with_most_spin": [{"atom": "S112", "spin": 0.58}, {"atom": "O110", "spin": 0.19, "from_the_added_atom_angstrom": 2.2, "bonds": "Al at 1.71, Hf at 2.01 Å"}], "other_minima": [{"uncorrected_energy_over_this_in_hse06_ev": 0.22, "unpaired_electrons": 1}], "unpaired_electrons_tried_in_either_method": [1], "starts": {"HSE06": 2, "r²SCAN": 14}, "largest_force_ev_per_angstrom": 0.009, "relaxed_positions_of_atoms_that_moved_over_0.15_angstrom": {"Hf28": [4.02, 7.39, 4.41], "Hf33": [1.52, 6.14, 9.88], "O43": [1.68, 6.6, 7.91], "O58": [3.05, 5.4, 3.72], "O66": [0.27, 9.04, 9.79], "O67": [0.42, 6.44, 0.35], "O68": [3.32, 6.29, 10.59], "O79": [4.2, 0.29, 6.38], "O87": [10.28, 3.41, 0.22], "O89": [3.27, 8.78, 5.88], "O100": [2.1, 4.49, 1.72], "O106": [2.24, 7.84, 3.75], "O110": [0.34, 5.02, 3.36], "S112": [2.16, 5.86, 2.5]}}]}